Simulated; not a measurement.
{"formula": "AuV3O9", "space_group": "C2/c", "property": "Mössbauer parameters", "of": {"nucleus": "197Au"}, "method": {"name": "r²SCAN", "program": "dft", "known_error": "Those of linear gold(I) were 11 to 38% too small, and those of square-planar gold(III) up to 1.9 mm/s off, most of all where the measured one is near zero."}, "notes": ["Spin–orbit coupling is left out, which can move the gradients at and beside Au. In our tests it moved some heavy elements' by next to nothing, and Bi's in Bi₂Se₃ by over half.", "The remaining notes are on the crystal's structure and ground state.", "In our tests on compounds of Rh, Ir, Pd, Pt or Au with oxygen or a halogen, the gap in r²SCAN was typically 30 to 50% narrower than HSE06's, which may itself be too wide.", "With spin–orbit coupling a gap in r²SCAN is usually too narrow, so it needn't be nearer the real one than the gap without."], "structure": {"cell": {"a": 13.985, "b": 7.355, "c": 9.844, "beta": 122.24}, "sites": [["Au", "4c", 0.25, 0.25, 0], ["V", "4e", 0, 0.5008, 0.25], ["V", "8f", 0.102, 0.1388, 0.1592], ["O", "4a", 0, 0, 0], ["O", "8f", 0.049, 0.3644, 0.1568], ["O", "8f", 0.1024, 0.3692, 0.8965], ["O", "8f", 0.1334, 0.05, 0.3252], ["O", "8f", 0.2284, 0.1524, 0.1687]], "relaxed_in": "r²SCAN", "starting_structure": "a calculated one from the Alexandria database"}, "values": {"sites": {"Au": {"isomer_shift_mm_per_s": null, "quadrupole_splitting_mm_per_s": -1.37, "Vzz_1e21_V_per_m2": -12.9, "asymmetry": 0.14, "Vzz_axis": "at 90° to its shortest bond (to O)"}}}, "ground_state": {"method": "r²SCAN", "program": "dft", "energy_above_hull_meV_per_atom": 46, "magnetic_order": "none"}, "notes_on_the_results": {"notes": ["The parameters are for atoms at rest. Velocities are for the γ ray of 77.3 keV. The splitting has the sign of eQVzz, for the ground level's tabulated quadrupole moment Q of +547 mb (Stone, IAEA, INDC(NDS)-0833, 2021).", "At Au the isomer shift comes out as −0.13 mm/s.", "By Löwdin's projections in the DFT code, Au's d orbitals hold 8.88 electrons, and dxy + dx²−y² − (dxz + dyz)/2 − dz² is −0.79, with z along the axis of Vzz. These counts move charge from anions to cations, so they compare only between sites with like neighbours, and to about 0.03 electron. A positive imbalance makes Vzz more positive, but uneven p orbitals, which aren't counted, often outweigh it.", "The isomer shift is against a source in Pt, from the density at the nucleus by a straight line that is fitted to the measured shifts of 12 sites. It misses those by nearly a fifth of their range, so the shift isn't given as a value."]}, "run_times": {"this_property": ["r²SCAN single point with electric field gradients (26 atoms, 100 k-points): 42 s on 4 vCPUs (Intel Xeon).", "r²SCAN single point (26 atoms, 100 k-points): 21 s on 16 vCPUs (AMD EPYC).", "Together these used 8.4 vCPU-minutes."]}}